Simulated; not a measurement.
{"formula": "Na3NpSb3Se8", "space_group": "R-3m", "property": "orbital make-up of the electronic states", "method": {"name": "r²SCAN+rVV10, with Löwdin's projections of the states", "program": "our DFT code", "known_error": "In our tests on 61 crystals, our DFT code and VASP agreed within 0.05 eV on a centre and 1 point on a share nine times in ten, but another choice of orbitals often changes a share by 10 to 60% of itself, and typically moves a centre by 0.1 eV, or by 0.3 for an early metal's d and 0.7 for a metal's p."}, "notes": ["Our DFT code projects the states on free atoms' orbitals, made orthogonal by Löwdin's method, and our own script averages over energy, so counts and shares are approximate.", "The remaining notes are on the crystal's structure and ground state.", "A partly filled 5f shell has several states in r²SCAN, and a calculation can end in one that is up to 0.1 eV per atom above the lowest, with another gap and another ranking of the magnetic orders.", "The ground state's moments on neptunium are the spins alone, without the orbital moments that spin–orbit coupling brings. The real moments on neptunium, and their order, may be quite different, or they may vanish.", "r²SCAN puts the filled 5f levels of neptunium too high and the empty ones too low, so the real gap may be much wider than r²SCAN's.", "r²SCAN+rVV10 can choose the wrong magnetic order, or give one to a crystal that really has none."], "values": {"filled_shells": null, "shares_of_the_band_edges_percent": null}, "structure": {"cell": {"a": 8.235, "c": 20.756}, "sites": [["Na", "9d", 0.5, 0, 0.5], ["Np", "3a", 0, 0, 0], ["Sb", "9e", 0.5, 0, 0], ["Se", "6c", 0, 0, 0.2542], ["Se", "18h", 0.1643, 0.8357, 0.0765]], "relaxed_in": "r²SCAN+rVV10", "starting_structure": "a calculated one from the Alexandria database"}, "ground_state": {"method": "r²SCAN+rVV10", "program": "our DFT code", "energy_above_hull_meV_per_atom": 36, "magnetic_order": "antiferromagnetic"}, "notes_on_the_results": {"notes": ["A run for this analysis departs from the ground state's: the gap between the same k-points is 1.18 eV in place of 0.97. So one of the two isn't converged, or they are in different states. For that reason its figures, which follow, don't count as the crystal's values. Filled states per atom, of the shells that this analysis covers, with their centre, and in brackets their mean energies around the 10% and the 90% mark: Np 6d, 2.3 electrons at −4.03 eV (−12.57 to −0.93); Np 5f, 3.9 electrons at −0.80 eV (−1.80 to −0.15); Sb 5s, 1.9 electrons at −7.97 eV (−12.14 to −0.57); Sb 5p, 2.3 electrons at −4.19 eV (−10.64 to −2.49); Se 4p, 4.6 electrons at −2.21 eV (−4.46 to −0.70). Energies are from the valence-band top, and states are counted down to −12 eV, or −17 for Np 6d, Sb 5s, Sb 5p and Se 4p. A shell may have gaps between its marks, and a little weight in a distant band can pull either one far out. The d shell of Np is wide enough to take in part of its neighbours' states, so its count can be too high. In reality the 5f states of Np are much changed by spin–orbit coupling and by correlation, which are left out, so their figures are only a rough guide.", "A run for this analysis departs from the ground state's: the gap between the same k-points is 1.18 eV in place of 0.97. So one of the two isn't converged, or they are in different states. For that reason its figures, which follow, don't count as the crystal's values. States within 0.3 eV of the valence-band top: 59% Se 4p, 25% Np 5f, 11% Sb 5s, 2% Np 6d and 1% Sb 5p. The highest filled state itself is 66% Se 4p, 17% Np 5f, 15% Sb 5s and 1% Sb 5p. States within 0.3 eV of the conduction-band bottom: 80% Np 5f, 15% Se 4p, 2% Sb 5p and 1% Sb 5s. The lowest empty state itself is 73% Np 5f, 21% Se 4p, 2% Sb 5p, 1% Sb 5s and 3% in other orbitals. The analysis covers only Np 6d, Np 5f, Sb 5s, Sb 5p and Se 4p, so any other shell, such as the s of Na and Np, counts among the other orbitals, however large its part. In reality the 5f states of Np are much changed by spin–orbit coupling and by correlation, which are left out, so their figures are only a rough guide."]}, "run_times": {"this_property": ["Our DFT code, r²SCAN+rVV10 single point with density of states, 2 runs (30 atoms, 320-point k-mesh for the density of states, spin-polarised): 16 min (75 k-points) and 21 min (108 k-points) on 16 vCPUs (Intel Xeon)."]}}